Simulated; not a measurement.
{"formula": "CsAlSe2", "space_group": "C2/c", "property": "effective masses", "method": {"name": "r²SCAN+rVV10 without spin–orbit coupling or phonons, as the bare bands' conductivity masses, averaged over each edge's carriers at 300 K", "program": "The DFT code and BoltzTraP2 26.3.1", "known_error": "In our tests against HSE06 with spin–orbit coupling, r²SCAN's mean masses were 8% off for the electrons of 12 semiconductors and 13% off for the holes of nine, which were mostly too light."}, "notes": ["A carrier's mass is the harmonic mean over directions.", "The distance to the next band is the least at one k-point, among the states within 0.1 eV of the edge.", "Coordinates of k are in the reciprocal axes of the conventional cell.", "The remaining notes are on the crystal's structure and ground state.", "The gap in r²SCAN+rVV10 is typically 20 to 30% too narrow, by our tests."], "structure": {"cell": {"a": 7.638, "b": 12.567, "c": 6.033, "beta": 113.18}, "sites": [["Cs", "4e", 0, 0.1429, 0.25], ["Al", "4e", 0, 0.5025, 0.25], ["Se", "8f", 0.1865, 0.3954, 0.0971]], "relaxed_in": "r²SCAN+rVV10", "starting_structure": "a calculated one, made by putting other elements into a structure from the Materials Project or the Crystallography Open Database and relaxing it with the learned potential PET-OMat"}, "values": {"electron_mass_mₑ": 0.29, "electron_masses_by_direction_mₑ": {"at 5° from the normal to the ab plane": 0.24, "at 5° from a": 0.3, "along b": 0.33}, "electron_density_of_states_mass_mₑ": 0.28, "effective_density_of_conduction_states_at_300_K_per_cm3": 3.8e+18, "conduction_bottom_at": "Γ", "distance_to_the_next_conduction_band_eV": 0.55, "hole_mass_mₑ": 1.7, "hole_masses_by_direction_mₑ": {"along c": 1.0, "normal to the bc plane": 1.3, "along b": 32}, "hole_density_of_states_mass_mₑ": 3.1, "effective_density_of_valence_states_at_300_K_per_cm3": 1.4e+20, "valence_top_at": "near k = (0, 0.5, 0)", "distance_to_the_next_valence_band_eV": 0.42}, "ground_state": {"method": "r²SCAN+rVV10", "program": "dft", "energy_above_hull_meV_per_atom": 0, "magnetic_order": "none"}, "run_times": {"this_property": ["r²SCAN+rVV10 single point with band energies, 5 runs (8 atoms, 36 k-points): from 8 s (bands at 320 k-points) to 17 s (bands at 294 k-points) on 16 vCPUs, summing to 59 s.", "r²SCAN+rVV10 single point with band energies, 2 runs (8 atoms, 36 k-points): 13 s (bands at 26 k-points) and 15 s (bands at 1 k-point) on 4 vCPUs (Intel Xeon).", "BoltzTraP2, band interpolation and Boltzmann transport (8 atoms, 4 bands, 612 irreducible k-points): 29 s on 4 vCPUs (AMD EPYC).", "Together these used 20 vCPU-minutes."]}}